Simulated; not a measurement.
{"formula": "CaCrGe3", "space_group": "P6_3/mmc", "property": "magnetic ground state among collinear orders", "method": {"name": "r²SCAN", "program": "dft", "known_error": "On metals of V to Ni other than oxides and halides in our tests, it told rightly whether a magnet has a net moment or is an antiferromagnet in 82 of 96, made strong magnets' net moments 14% too large on average, and gave moments to 13 of 22 that have no magnetic order. Its competing phases and elements may have used any of our builds. Put on one zero, their energies agreed within 0.13 meV per atom in nine of ten, but about one magnetic run in fifty ended in another state."}, "notes": ["The moments are spins alone, and a site's is that within a sphere whose radius is about 0.4 of its atom's shortest bond.", "r²SCAN puts the magnetic metals Cr, Fe and Co too low in energy beside many of their compounds, so one that has been made can seem unstable, most of all where that element is among its competing phases.", "Plain r²SCAN's moments in the antiferromagnetic metals that we tested were about right where the measured ones are large, but 1 to 2 μB too high where those are about 2 μB or less. Plain r²SCAN also gives moments, small or large, to many metals that have no magnetic order."], "caution": "Some of these results are doubtful; see the notes after them.", "values": {"magnetic_order": "antiferromagnetic", "kind_of_order_is_decided_in_this_method": true, "net_moment_μB_per_formula_unit": 0.0, "site_moments_μB": {"Cr": [2.57, -2.57]}, "list_of_orders": [{"order": "the ground state's order (spins opposed in all of the Cr–Cr pairs at 2.90 Å and none at 6.09 Å)", "energy_meV_per_magnetic_atom": -132}, {"order": "spins opposed in half of the Cr–Cr pairs at 2.90 Å and none at 6.09 Å", "energy_meV_per_magnetic_atom": -79}, {"order": "spins opposed in all of the Cr–Cr pairs at 2.90 Å and 2/3 at 6.09 Å", "energy_meV_per_magnetic_atom": -74}, {"order": "spins opposed in none of the Cr–Cr pairs at 2.90 Å and 2/3 at 6.09 Å", "energy_meV_per_magnetic_atom": -58}, {"order": "parallel spins", "energy_meV_per_magnetic_atom": 0}]}, "structure": {"cell": {"a": 6.145, "c": 5.761}, "sites": [["Ca", "2c", "1/3", "2/3", 0.25], ["Cr", "2a", 0, 0, 0], ["Ge", "6h", 0.8034, 0.6068, 0.25]], "relaxed_in": "r²SCAN", "starting_structure": "a calculated one from the Alexandria database"}, "ground_state": {"method": "r²SCAN", "program": "dft", "energy_above_hull_meV_per_atom": 10}, "notes_on_the_results": {"notes": ["By their coarse meshes of k-points, the list's energies can be several meV off.", "Spins are opposed in all of the Cr–Cr pairs at 2.88 Å. The spins form alternating (001) layers, 2.9 Å apart.", "This is the lowest state found from seven collinear starts. The list's distances and energies, per Cr, are from rougher runs with fewer k-points, on the structure relaxed from parallel spins. With the two compared states relaxed and with the full k-points, this state lies 158 meV per Cr below parallel spins. The list leaves out further states, from −51 up."]}}